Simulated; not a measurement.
{"molecule": "Co(acac)", "what": "The cross section and rate for the ionisation of (acetylacetonato)cobalt by electrons, with its polarisability, in the gas", "formula": "C5H7CoO2", "ligands": {"acac": "acetylacetonato"}, "about": "Each species is calculated as one molecule in vacuum, in its lowest form found. Molecules are chosen to fill series, and some have never been made.", "series": ["The ions of M(acac), in the gas", "The ions of CoX, in the gas", "The ions of Co(acac)ₙ, in the gas"], "method": {"structure": "The lowest form found of the neutral, a triplet, from starts that the learned potential OrbMol-v2 proposed. It was relaxed in ωB97X-D3(BJ), in PySCF.", "cross_section": "The binary-encounter-Bethe (BEB) model of Kim and Rudd (Phys. Rev. A 50, 3954), a formula with no fitted constant, on the binding and kinetic energies of Hartree–Fock orbitals from PySCF 2.15.1. Those are in def2-TZVP. The highest level is moved to ωB97M-V's vertical ionisation energy, as is any that lies above that, and the others keep Hartree–Fock's energies, which are often too deep. The rates depend strongly on those levels, so they're rougher than the peak. It's the total over all the ions that a collision gives, but leaves out excitation followed by autoionisation. Orbitals of like energies are listed together. Atoms beyond Ne have that basis uncontracted, and SBKJC core potentials, after Huo and Kim (Chem. Phys. Lett. 319, 576). Ionisation from those cores is left out.", "dipole_and_polarisability": "ωB97M-V without its VV10 term, in PySCF, with all electrons in x2c-TZVPPall and diffuse functions. The polarisability is the electronic part alone, from the dipole in small static fields."}, "checks_against_measurements": ["On 1 measured peak cross section of a transition metal's compound, BEB on Hartree–Fock's levels is off by 0.30 Å² (2.0%), but that is too few to judge. BEB on G₀W₀'s levels is off by 9.7%.", "The rates, and the cross sections away from the peak, aren't checked.", "On 16 measured polarisabilities (of hydrides, halides, three metallocenes and OsO4), ωB97M-V is off by a mean of 0.31 Å³ (3.6%), which passes the limit of 6% that was set beforehand, as do its trends. It had no case like this one, so this counts as unchecked."], "doubts": ["Some of these results are doubtful; see the notes after them."], "vertical_ionisation_energy_eV": {"ωB97M-V": 6.76, "PBE0-D3(BJ)": 6.62, "r²SCAN-D4": 6.8, "B2GP-PLYP-D3(BJ)": 6.32, "CCSD(T)": 6.72}, "Hartree–Fock_orbitals_[binding_eV,kinetic_eV,electrons]": [[5.9, 15.4, 1, "moved to the ionisation energy"], [9.6, 37.2, 2], [11.8, 73.8, 1], [12.5, 57.9, 1], [13.2, 76.8, 1], [13.4, 59.3, 1], [13.4, 118.7, 1], [14.0, 61.3, 1], [14.6, 43.3, 2], [14.7, 169.9, 1], [15.0, 39.0, 1], [15.2, 32.5, 1], [15.3, 121.2, 1], [15.4, 55.5, 1], [15.6, 33.4, 2], [15.8, 47.0, 1], [16.5, 47.4, 2], [16.7, 57.4, 1], [16.9, 41.7, 1], [16.9, 48.7, 1], [17.0, 32.2, 1], [17.3, 174.6, 1], [17.9, 107.3, 1], [18.0, 195.2, 1], [18.4, 173.2, 1], [18.6, 41.6, 1], [18.8, 79.5, 1], [19.1, 50.3, 1], [19.2, 212.1, 1], [20.5, 53.6, 1], [20.5, 138.3, 1], [21.1, 92.6, 1], [22.4, 49.0, 2], [26.3, 37.5, 2], [27.9, 40.4, 2], [29.3, 44.3, 2], [38.0, 70.2, 4], [76.8, 113.7, 3], [86.8, 116.3, 3], [120.8, 60.1, 1], [129.1, 60.8, 1], [307.1, 435.9, 10], [559.6, 794.4, 4]], "BEB_cross_section_Å²": {"8 eV": 0.328, "10 eV": 0.866, "12 eV": 1.53, "15 eV": 2.58, "20 eV": 5.3, "30 eV": 9.96, "50 eV": 14.4, "70 eV": 15.7, "100 eV": 15.8, "200 eV": 13.3, "500 eV": 8.3, "1000 eV": 5.18}, "its_peak": {"eV": 86, "Å²": 15.9}, "BEB_rate_coefficient_for_Maxwellian_electrons_m³_per_s": {"kT = 2 eV": {"value": 1e-15, "with_the_methods'_highest_and_lowest_ionisation_energies": [9.7e-16, 1.3e-15]}, "kT = 3 eV": {"value": 4.9e-15, "with_the_methods'_highest_and_lowest_ionisation_energies": [4.8e-15, 5.8e-15]}, "kT = 5 eV": {"value": 2.3e-14, "with_the_methods'_highest_and_lowest_ionisation_energies": [2.3e-14, 2.6e-14]}, "kT = 10 eV": {"value": 1.1e-13, "with_the_methods'_highest_and_lowest_ionisation_energies": [1.1e-13, 1.1e-13]}}, "in_ωB97M-V": {"dipole_moment_D": 0.77, "mean_polarisability_Å³": "It has no value, since the dipole didn't change linearly with the field."}, "atoms_in_ωB97X-D3(BJ)_Å": "Co 0.000 0.000 0.000; C -3.326 2.404 0.403; C -2.367 1.233 0.432; O -1.213 1.479 -0.055; C -2.815 0.008 0.982; C -2.127 -1.219 1.141; C -2.860 -2.378 1.779; O -0.923 -1.473 0.799; H -3.448 2.741 -0.638; H -2.885 3.241 0.966; H -4.310 2.160 0.825; H -3.844 0.012 1.344; H -2.870 -3.225 1.075; H -2.306 -2.705 2.672; H -3.891 -2.128 2.062", "notes_on_the_results": {"doubts": ["Hartree–Fock settled in another electronic state than DFT's, so the sum on its levels is rougher than usual.", "In the reference determinant of B2GP-PLYP-D3(BJ), Co(acac) is a mixture of spins (⟨S²⟩ is 2.86, against 2.00 for a pure triplet), which makes B2GP-PLYP-D3(BJ) less sure.", "In B2GP-PLYP-D3(BJ), Co(acac) slid away from the electronic state that it started in."]}, "run_times": ["ωB97X-D3(BJ) relaxations of a neutral species, with its vibrations, and its single points in four functionals and with spin–orbit coupling, and its ions at that structure, its Hartree–Fock orbitals and its dipole in small fields, in PySCF (15 atoms): 2,831 s on 8 vCPUs (AMD EPYC).", "ωB97X-D3(BJ) single points of a neutral and its cation, with the neutral's Hartree–Fock orbitals and G0W0 levels, in PySCF (15 atoms): 469 s on 8 vCPUs (AMD EPYC)."]}